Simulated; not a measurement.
{"material": "amorphous SiO₂/largely crystalline HfO₂ with an oxide layer of 75% Lu and 25% V", "family": "dipole layers between amorphous silica and largely crystalline hafnia", "design": {"dopant": "Lu", "codopant": "V", "share": 25}, "added_cations_1e14_per_cm2": {"Lu": 5.44, "V": 1.81}, "method": "Learned potentials made this structure. NEP89 quenched the two films, and PET-MAD relaxed them, and then, with every mass set to 25 u, melted the middle of the stack at 5000 K, held it at 3200 K for 4.5 ps, cooled it to 1400 K in 9 ps and then to 100 K, and relaxed it. r²SCAN at 500 eV (PAW, Γ point, dipole correction) then relaxed it for up to 12 steps, towards 0.12 eV/Å. Atoms tagged 0 stayed where the potentials put them, and those tagged 2 moved as one body. The undoped stacks' and crystalline oxides' values were calculated beforehand in the DFT code, with the same PAW files. A threshold shift is the vacuum step of a blank, which is the same stack with a layer of HfO₂, less this stack's.", "check_against_measurements": "This method missed its check: for six elements, differences between mean shifts were 0.32 V off, where 0.25 was allowed and predicting no change gives 0.44. That supports a large change's direction, and not its size. The other quantities are unchecked. No measured shift was compared for Lu. No measured shift was compared for V.", "limits": "There is no silicon channel, gate metal or fixed charge, and the layer was put at the interface by hand. The potentials have no explicit long-range electrostatics. PET-MAD's energies favour large dipoles more than r²SCAN's do, so it probably exaggerates differences between layers. The slab's free faces can set its gap. The melt's height is fixed by an assumed volume for each oxide, which the added thickness mostly repeats.", "note": "This is one small glass. Its step scatters from glass to glass by 0.6 to 1.2 V, depending on the layer, so only the mean of many is a prediction. A state's shares are as the DFT code divides it among the atoms, and another division would give other shares.", "zero_of_the_shifts": "The blank only adds HfO₂ to HfO₂, which should shift nothing, yet its vacuum step lies 0.26 ± 0.05 V from that of the stack with no layer, for an unknown cause. So the zero of these shifts is unsure by about that much, and those from the blank were mostly more negative than the measured ones. This layer's mean shift is negative from the blank and positive from the stack with no layer, so the calculation doesn't show which way it moves a threshold.", "threshold_shift_of_all_cells_V": {"mean": -0.107, "standard_error": 0.081, "cells": 127, "mean_from_the_stack_with_no_layer": 0.166}, "r2SCAN": {"vacuum_step_hafnia_less_silica_eV": -1.217, "slab_gap_eV": 1.301, "highest_filled_state_shares": {"Si": 0.0, "O": 0.96, "Hf": 0.04, "Lu": 0.0, "V": 0.0}, "lowest_empty_state_shares": {"Si": 0.0, "O": 0.25, "Hf": 0.03, "Lu": 0.0, "V": 0.72}, "threshold_shift_V": -0.291, "largest_force_left_eV_per_angstrom": 0.097, "dopants": {"Lu": {"effective_coordination_number": 4.71, "oxygen_bond_angstrom": 2.172, "share_of_its_oxygens_on_Si": 0.65, "share_of_its_oxygens_on_Hf": 0.48}, "V": {"effective_coordination_number": 4.25, "oxygen_bond_angstrom": 1.747, "share_of_its_oxygens_on_Si": 0.0, "share_of_its_oxygens_on_Hf": 0.75}}, "Si_O_Si_bridges": 38, "oxygens_on_one_Si": 20, "O_O_bonds": 0}, "structure_from_the_learned_potentials": {"cell_angstrom": [10.5, 10.5, 30.0], "elements": "Si O O O O O O Si O Si O O Si O Si Si O O O O O O O Si O Si Si Si O Si O O Si O Si O O O Si Si O O O O O O Si Si O O O O O O Si Si O O O O O Si Si O O O O Si O Si O Si O Hf Hf O Hf Hf Hf O O Hf Hf O O Hf Hf O Hf O O O O O O O Hf O Hf Hf O O O Hf O O O O O O Hf O O Hf O O O Hf O O O Hf O O O Hf O Hf O O O O O O O Hf Hf O Hf Hf O O O O Lu O O O V O O V O O O Lu O Lu Lu O Lu O O O Lu O", "tags": "0001010101010001011001101010100111000001011010011110001100101100101111101222212122212212112121222111122122112211111112222221122111212121122121111111111111111111111111", "positions_angstrom": [[4.192, 7.309, 6.614], [10.113, 2.678, 7.29], [5.676, 0.878, 5.492], [0.304, 3.93, 11.382], [7.445, 2.252, 6.997], [1.812, 6.966, 14.086], [2.158, 2.069, 6.768], [5.571, 9.86, 11.356], [2.629, 6.923, 6.386], [6.981, 3.231, 14.485], [1.363, 6.406, 8.714], [2.176, 7.009, 11.246], [7.486, 5.762, 8.948], [6.693, 7.176, 8.835], [5.198, 10.013, 6.311], [8.253, 0.292, 10.133], [8.448, 8.192, 6.747], [7.429, 5.05, 10.423], [4.163, 6.917, 13.223], [10.499, 6.681, 6.346], [5.989, 3.708, 5.624], [2.563, 2.641, 11.425], [0.746, 8.818, 9.962], [3.377, 1.341, 7.564], [1.128, 9.844, 12.392], [1.363, 6.176, 7.086], [0.414, 10.059, 10.991], [5.959, 2.256, 6.374], [6.0, 8.9, 12.608], [1.162, 3.162, 7.45], [6.44, 9.789, 7.332], [6.556, 6.256, 12.376], [0.912, 7.182, 10.145], [9.317, 10.356, 11.262], [8.837, 1.728, 7.594], [5.156, 6.067, 6.254], [8.263, 9.516, 9.15], [6.666, 4.734, 7.994], [5.213, 7.354, 9.452], [7.895, 3.163, 19.809], [4.788, 8.552, 5.707], [7.842, 2.777, 15.87], [4.938, 6.001, 10.328], [4.737, 2.256, 7.474], [6.791, 0.33, 10.828], [1.644, 3.34, 9.005], [6.424, 5.077, 6.4], [3.111, 2.221, 15.871], [5.538, 9.675, 16.118], [4.031, 1.259, 16.886], [2.543, 4.871, 12.803], [8.926, 6.031, 8.264], [8.643, 1.626, 9.202], [3.774, 10.405, 6.98], [1.523, 3.642, 12.34], [5.962, 5.167, 11.304], [4.245, 7.67, 8.211], [7.83, 5.786, 5.899], [5.124, 8.733, 10.278], [1.404, 4.589, 6.763], [8.37, 7.05, 20.095], [5.764, 7.422, 13.208], [8.938, 6.659, 6.754], [8.978, 0.225, 6.982], [6.469, 7.484, 14.631], [2.813, 1.052, 9.061], [10.089, 6.609, 10.834], [1.933, 2.05, 9.988], [0.755, 1.044, 10.375], [2.594, 6.538, 12.719], [5.447, 3.807, 11.892], [8.029, 9.513, 7.54], [4.316, 9.497, 20.83], [9.635, 1.582, 24.082], [4.387, 9.415, 22.981], [0.889, 7.976, 24.505], [6.136, 1.58, 24.082], [10.0, 10.165, 16.465], [9.635, 6.831, 24.081], [4.041, 1.491, 19.659], [2.637, 8.299, 22.688], [7.885, 9.418, 22.984], [2.637, 6.828, 24.078], [4.289, 4.378, 20.802], [0.883, 5.536, 24.447], [0.886, 4.165, 22.979], [9.83, 5.723, 20.52], [7.881, 5.538, 24.454], [2.173, 1.467, 18.626], [0.857, 9.404, 20.839], [7.887, 2.73, 24.508], [9.023, 5.241, 16.13], [6.137, 3.051, 22.693], [1.074, 6.77, 20.154], [7.888, 7.98, 24.508], [4.386, 7.977, 24.507], [7.885, 4.168, 22.982], [2.728, 3.64, 18.832], [7.18, 4.708, 16.867], [5.693, 0.484, 20.282], [7.764, 9.692, 20.676], [2.636, 3.048, 22.687], [4.384, 2.727, 24.506], [10.408, 6.521, 15.304], [7.881, 0.289, 24.457], [9.624, 0.329, 22.497], [3.196, 1.309, 14.492], [5.164, 5.222, 18.21], [0.889, 2.727, 24.506], [2.632, 0.324, 22.496], [2.509, 5.167, 20.25], [6.692, 6.8, 17.198], [1.708, 2.091, 16.706], [7.228, 8.503, 16.122], [2.688, 9.796, 18.549], [5.894, 8.125, 19.158], [0.134, 0.287, 18.283], [0.887, 9.415, 22.98], [9.635, 8.303, 22.693], [6.132, 0.328, 22.496], [0.883, 0.286, 24.449], [4.386, 4.166, 22.98], [2.633, 5.574, 22.495], [4.004, 7.363, 16.813], [9.348, 8.275, 15.659], [6.136, 6.828, 24.081], [6.13, 5.577, 22.495], [4.75, 3.327, 19.104], [3.537, 3.716, 15.551], [3.556, 6.9, 19.438], [4.387, 0.286, 24.452], [10.168, 5.285, 13.798], [6.137, 8.302, 22.693], [6.387, 2.559, 20.12], [9.624, 5.578, 22.496], [6.298, 1.121, 16.606], [10.136, 0.511, 20.272], [9.636, 3.053, 22.693], [2.636, 1.579, 24.079], [2.583, 8.619, 20.165], [4.386, 5.535, 24.451], [5.931, 2.991, 17.467], [8.246, 4.307, 20.907], [0.761, 4.322, 20.825], [3.102, 5.741, 15.497], [1.314, 5.848, 16.45], [1.148, 1.677, 20.255], [6.328, 0.338, 18.475], [4.997, 6.899, 18.162], [8.179, 3.458, 13.407], [8.193, 4.075, 18.512], [7.601, 8.424, 19.479], [10.068, 1.119, 15.154], [8.431, 8.803, 18.091], [8.771, 1.845, 19.909], [9.795, 3.325, 14.917], [5.957, 1.964, 14.386], [1.251, 0.574, 14.005], [9.219, 5.084, 11.934], [1.41, 9.704, 15.73], [4.458, 2.142, 12.813], [4.45, 0.382, 11.822], [6.28, 4.59, 15.025], [7.945, 10.465, 16.215], [3.412, 9.593, 16.527], [1.059, 2.781, 13.632]]}, "structure_after_r2SCAN": {"cell_angstrom": [10.5, 10.5, 30.0], "elements": "Si O O O O O O Si O Si O O Si O Si Si O O O O O O O Si O Si Si Si O Si O O Si O Si O O O Si Si O O O O O O Si Si O O O O O O Si Si O O O O O Si Si O O O O Si O Si O Si O Hf Hf O Hf Hf Hf O O Hf Hf O O Hf Hf O Hf O O O O O O O Hf O Hf Hf O O O Hf O O O O O O Hf O O Hf O O O Hf O O O Hf O O O Hf O Hf O O O O O O O Hf Hf O Hf Hf O O O O Lu O O O V O O V O O O Lu O Lu Lu O Lu O O O Lu O", "tags": "0001010101010001011001101010100111000001011010011110001100101100101111101222212122212212112121222111122122112211111112222221122111212121122121111111111111111111111111", "positions_angstrom": [[4.192, 7.309, 6.614], [10.113, 2.678, 7.29], [5.676, 0.878, 5.492], [0.392, 4.03, 11.317], [7.445, 2.252, 6.997], [1.949, 7.078, 14.005], [2.158, 2.069, 6.768], [5.59, 9.894, 11.321], [2.629, 6.923, 6.386], [7.12, 3.43, 14.392], [1.363, 6.406, 8.714], [2.276, 7.138, 11.179], [7.486, 5.762, 8.948], [6.693, 7.176, 8.835], [5.198, 10.013, 6.311], [8.263, 0.296, 10.124], [8.448, 8.192, 6.747], [7.476, 5.076, 10.426], [4.277, 7.009, 13.181], [10.499, 6.681, 6.346], [5.989, 3.708, 5.624], [2.643, 2.687, 11.386], [0.803, 8.908, 9.923], [3.377, 1.341, 7.564], [1.131, 9.883, 12.408], [1.363, 6.176, 7.086], [0.432, 10.097, 10.998], [5.959, 2.256, 6.374], [6.101, 8.982, 12.572], [1.162, 3.162, 7.45], [6.44, 9.789, 7.332], [6.664, 6.35, 12.356], [0.98, 7.272, 10.112], [9.328, 10.364, 11.252], [8.837, 1.728, 7.594], [5.156, 6.067, 6.254], [8.263, 9.516, 9.15], [6.666, 4.734, 7.994], [5.213, 7.354, 9.452], [8.143, 3.516, 19.735], [4.788, 8.552, 5.707], [7.986, 2.994, 15.784], [4.97, 6.015, 10.36], [4.737, 2.256, 7.474], [6.791, 0.376, 10.791], [1.644, 3.34, 9.005], [6.424, 5.077, 6.4], [3.247, 2.522, 15.81], [5.713, 9.985, 16.018], [4.196, 1.604, 16.842], [2.662, 4.978, 12.637], [8.926, 6.031, 8.264], [8.643, 1.626, 9.202], [3.774, 10.405, 6.98], [1.63, 3.757, 12.253], [6.045, 5.238, 11.326], [4.245, 7.67, 8.211], [7.83, 5.786, 5.899], [5.132, 8.74, 10.277], [1.404, 4.589, 6.763], [8.683, 7.411, 19.963], [5.872, 7.515, 13.185], [8.938, 6.659, 6.754], [8.978, 0.225, 6.982], [6.542, 7.643, 14.622], [2.813, 1.052, 9.061], [10.16, 6.743, 10.832], [1.958, 2.067, 9.986], [0.77, 1.104, 10.433], [2.711, 6.628, 12.636], [5.565, 3.886, 11.946], [8.029, 9.513, 7.54], [4.605, 9.858, 20.75], [9.944, 1.965, 23.997], [4.696, 9.798, 22.896], [1.198, 8.359, 24.42], [6.445, 1.963, 23.998], [10.165, 10.364, 16.442], [9.944, 7.214, 23.996], [4.298, 1.835, 19.584], [2.946, 8.682, 22.604], [8.194, 9.801, 22.899], [2.946, 7.211, 23.993], [4.595, 4.76, 20.71], [1.192, 5.919, 24.363], [1.195, 4.548, 22.894], [10.142, 6.091, 20.447], [8.19, 5.921, 24.37], [2.414, 1.82, 18.569], [1.155, 9.78, 20.773], [8.196, 3.113, 24.423], [9.209, 5.452, 16.045], [6.446, 3.434, 22.608], [1.382, 7.149, 20.076], [8.197, 8.362, 24.424], [4.695, 8.36, 24.422], [8.194, 4.551, 22.897], [2.984, 3.997, 18.779], [7.351, 4.991, 16.756], [5.955, 0.848, 20.211], [8.078, 10.027, 20.57], [2.946, 3.431, 22.602], [4.693, 3.11, 24.422], [10.563, 6.743, 15.212], [8.19, 0.672, 24.372], [9.933, 0.712, 22.412], [3.315, 1.512, 14.491], [5.298, 5.544, 18.031], [1.198, 3.11, 24.421], [2.941, 0.707, 22.411], [2.813, 5.538, 20.187], [6.925, 7.105, 17.156], [1.859, 2.422, 16.669], [7.391, 8.775, 15.997], [2.933, 10.145, 18.487], [6.164, 8.44, 19.087], [0.329, 0.558, 18.223], [1.196, 9.798, 22.895], [9.944, 8.686, 22.608], [6.441, 0.711, 22.412], [1.192, 0.669, 24.365], [4.695, 4.549, 22.895], [2.942, 5.957, 22.41], [4.224, 7.734, 16.769], [9.473, 8.482, 15.551], [6.446, 7.211, 23.996], [6.439, 5.96, 22.41], [5.0, 3.659, 19.034], [3.641, 4.013, 15.432], [3.873, 7.266, 19.385], [4.696, 0.668, 24.367], [10.331, 5.446, 13.74], [6.446, 8.684, 22.608], [6.638, 2.907, 20.055], [9.933, 5.961, 22.411], [6.503, 1.4, 16.522], [10.369, 0.84, 20.186], [9.945, 3.435, 22.608], [2.946, 1.962, 23.995], [2.86, 8.988, 20.106], [4.695, 5.918, 24.366], [6.114, 3.299, 17.377], [8.553, 4.67, 20.806], [1.066, 4.699, 20.753], [3.279, 6.063, 15.507], [1.475, 6.218, 16.436], [1.364, 2.028, 20.167], [6.58, 0.641, 18.409], [5.235, 7.227, 18.088], [8.331, 3.61, 13.331], [8.336, 4.388, 18.403], [7.874, 8.77, 19.372], [10.244, 1.317, 15.13], [8.68, 9.156, 17.968], [9.024, 2.204, 19.84], [9.961, 3.509, 14.883], [6.084, 2.171, 14.337], [1.372, 0.731, 13.936], [9.318, 5.19, 11.91], [1.566, 9.911, 15.692], [4.554, 2.207, 12.765], [4.464, 0.399, 11.826], [6.463, 4.814, 14.921], [8.118, 10.716, 16.097], [3.592, 9.942, 16.448], [1.184, 2.939, 13.576]]}, "run_times": ["melt and quench of 2 cells with the learned potential PET-MAD, 64 runs (166 atoms): 2,154 to 5,784 s each on 4 vCPUs (AMD EPYC, Intel Xeon).", "r²SCAN relaxation, 128 runs (166 atoms): 105 to 1,331 s each on 16 vCPUs (AMD EPYC, Intel Xeon).", "HSE06 single point, 4 runs (166 atoms): 448 to 877 s each on 16 vCPUs (AMD EPYC, Intel Xeon)."]}